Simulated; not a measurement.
{"step": "Mo(Cp)* + H* → Mo* + CpH*", "abbreviations": {"CpH": "cyclopentadiene, C5H6", "Cp": "cyclopentadienyl, C5H5"}, "face": "hexagonal MoSi₂(10-11)", "about": "Part of a network of reactions for the thermal atomic layer deposition of MoSi2 on itself. The slab was cut from the crystal at rev-vdW-DF2's lattice (a = 4.612, c = 6.600 Å), and is 6.8 Å thick, with its lowest 45% of atoms held and Si outermost. In rev-vdW-DF2 it had the lowest surface energy, by only 0.7%, of 24 endings of 6 low-index faces that aren't polar, each in its smallest cell, at chemical potentials midway between those of the film's equilibria with its two neighbouring solids. In rev-vdW-DF2's tests of this slab with Cl, CO and an adatom, a finer k-mesh than the energies' moved an energy of adsorption by up to 0.02 eV (1.5%), a wider cell (where the site was the same) by 0.02 eV (1.3%), and more held layers by 0.03 eV (2.0%), where the percentages are of those energies' mean size. The solid MoSi2 of a cycle's reactions is the usual form, against which this one's static energy is +0.028 eV an atom in rev-vdW-DF2. The film is taken to be this form of the crystal, though it may grow in another, or be amorphous.", "method": "Plane-wave PAW DFT in our DFT code. rev-vdW-DF2 made the structures and vibrations, from starts that learned potentials proposed, and r²SCAN+rVV10, optB88-vdW and RPBE are single points on those structures. optB88-vdW is close kin to rev-vdW-DF2, so their agreement shows little, and RPBE has no dispersion, so it binds large fragments too weakly. A star marks what is adsorbed. Each fragment is alone in its cell on a clean face, where a film that grows is crowded and rough. Energies are electronic, with no zero-point energy unless they say so. The slab is Mo18Si42, with its lowest 27 atoms held, in a cell of 1.07 nm² by 25 Å, with a dipole correction. Its k-mesh is 2×2 shifted for structures and 3×3 for energies, which are extrapolated from a Gaussian smearing of 0.2 eV. Each energy had a search for lower electronic states. rev-vdW-DF2's also tested for a magnet, and the other methods have spin only where it found one. Wavenumbers are with the slab held still, so by the reduced mass the stretch of a bond to one of its atoms is too low, by up to about half where that atom is much the lighter. Reactants and products are each at their lowest found, and apart, from runs that aren't among those timed here. Atoms count as bonded within 1.22 times the sum of their covalent radii plus 0.1 Å, and hollows of different stacking aren't told apart.", "search": "The learned potential PET-MAD began 64 scans, and refined the lowest. Another learned potential climbed from 32 copies of the lowest tops. DFT tried 3 of the lowest paths, and a lower one may exist. Moves between sites and conformers are taken to be faster than the step. One calculator jumped between all these structures, which is the likely cause of any warning on its trajectory's energy.", "known_errors": ["Against 15 barriers of small molecules on Ru, Rh, Ir and NiAl, derived from measurements (three are those of functionals that match molecular beams, one of them RPBE), the mean absolute error was 0.41 eV (46% of the mean size) in rev-vdW-DF2, 0.50 (55%) in r²SCAN+rVV10, 0.35 (39%) in optB88-vdW and 0.16 (18%) in RPBE. On average rev-vdW-DF2 put the 7 from the gas 0.56 eV (77%) too low, the 5 splittings on the surface 0.29 eV (31%) too low and the 3 recombinations 0.28 eV (22%) too high. In rev-vdW-DF2, 29 differences between them of over 0.2 eV (0.87 on average) were 58% off, and 86% had the right sign. So rev-vdW-DF2 missed our pass mark (0.2 eV and 25%, with differences under 50% off and 85% right in sign). RPBE met it. Trends between faces are barely tested. No measured case had a halogen, a precursor or a large ligand, or was on Mo or a silicide.", "In all 26 whole reactions that were checked against tabulated enthalpies (of metal halides, carbonyls and RuO₄), all four methods put the way from the gaseous precursor to the film too far uphill, by a mean 1.6 to 1.9 eV a molecule (47% to 57% of the mean size). Their spread doesn't show this error, and how it's shared among the steps is unknown.", "A random 162 steps were searched again on PET-MAD alone, about three times as hard and from another seed. In rev-vdW-DF2 its top was over 0.1 eV lower (about 14% of a typical barrier) in 24, and that much higher in 11. Only 10 of the lower ones were converged saddles that lead to the products, and those were at most 0.5 eV lower.", "As a test of the program alone, VASP made r²SCAN+rVV10 single points on the same structures for 1099 steps of smaller fragments without spin. Its barriers differed from our DFT code's by a mean 0.004 eV (0.6% of their mean size), and by at most 0.03."], "outcome": "On the lowest proposed path DFT couldn't converge this step's saddle, so the barrier is only an estimate, which may be too high or too low. The top is no stationary point: DFT relaxed it with its reacting coordinates held where PET-MAD's path was highest, and with springs on any other bond within the adsorbate that was about to part. Its distances from the slab were held too, as a first relaxation slid away from that point or was otherwise unsound. ", "reaction_energy_eV": {"rev-vdW-DF2": 1.93, "r²SCAN+rVV10": 2.2, "optB88-vdW": 1.81, "RPBE": 1.9, "range": "0.39 eV, 20% of their mean size (0.39 eV without RPBE)", "signs": "agree"}, "in_rev-vdW-DF2": {"apart": {"Mo(Cp)*": "Mo to 1 Mo and 4 Si", "H*": "H to 1 Mo and 1 Si", "Mo*": "Mo to 2 Mo and 4 Si", "CpH*": "C to 1 Si (×2)"}, "at_the_top": {"bonds_to_the_slab_Å": {"Mo1–Si(s)": [2.43, 2.49, 2.51, 2.72], "Mo1–Mo(s)": [2.43], "C8–Si(s)": [2.06]}, "own_bonds_Å": {"C2–C4": 1.38, "C4–C6": 1.42, "C6–C8": 1.44, "C2–C10": 1.5, "C8–C10": 1.54}, "bader_charge_e": -0.16, "bader_charges_e": {"Mo1": 0.12, "C2": -0.07, "C4": -0.03, "C6": -0.05, "C8": -0.44, "C10": 0.04}, "work_function_eV": {"clean": 5.07, "with_it": 3.87}, "d_band_centre_of_the_bonded_atoms_when_clean_eV": -0.28, "largest_move_of_a_slab_atom_Å": 0.36, "wavenumbers_cm-1": "92i 6i 40 83 118 159 179 181 224 306 511 653 753 763 802 822 866 920 925 974 1011 1053 1063 1080 1183 1229 1312 1352 1376 1469 2853 2924 3102 3114 3129 3313", "structure_Å": "Mo1 0.00 0.00 0.67; C2 -0.84 -2.29 3.78; H3 -0.24 -1.86 4.58; C4 -2.14 -1.96 3.47; H5 -2.75 -1.22 3.98; C6 -2.58 -2.73 2.36; H7 -3.58 -2.68 1.91; C8 -1.50 -3.51 1.84; H9 -1.72 -4.51 1.42; C10 -0.39 -3.41 2.91; H11 -0.40 -4.36 3.49; H12 0.60 -3.31 2.53; Mo(s) 0.03 0.86 -1.60; Si(s) 1.10 -1.54 -0.85; Si(s) -2.19 -0.34 -0.49; Si(s) 2.38 0.55 0.16; Si(s) -1.07 -2.44 0.13"}}, "notes": ["Another path has a saddle in rev-vdW-DF2, at +1.27 eV from this top."], "run_times": ["a search for a fragment's poses with the learned potential PET-MAD (71 atoms): 543 s on 16 vCPUs (AMD EPYC).", "a search for a step's saddles with the learned potential PET-MAD (72 atoms): 2,497 s on 16 vCPUs (AMD EPYC).", "rev-vdW-DF2 search for a saddle and its ends in our DFT code, with the learned potential PET-MAD choosing the steps, 2 runs (72 atoms): 299 to 1,563 s each on 16 vCPUs (AMD EPYC).", "rev-vdW-DF2 relaxation of a slab in our DFT code (60 atoms): 35 s on 16 vCPUs (Intel Xeon).", "rev-vdW-DF2 single point on a slab in our DFT code, with a search for lower electronic states, 3 runs (60 to 72 atoms): 21 to 1,375 s each on 16 vCPUs (AMD EPYC, Intel Xeon).", "r²SCAN+rVV10 single point on a slab in our DFT code, with a search for lower electronic states, 2 runs (60 to 72 atoms): 94 to 109 s each on 16 vCPUs (AMD EPYC, Intel Xeon).", "optB88-vdW single point on a slab in our DFT code, with a search for lower electronic states, 2 runs (60 to 72 atoms): 36 to 38 s each on 16 vCPUs (AMD EPYC, Intel Xeon).", "RPBE single point on a slab in our DFT code, with a search for lower electronic states, 2 runs (60 to 72 atoms): 33 to 57 s each on 16 vCPUs (AMD EPYC, Intel Xeon).", "searches for saddles and their ends with a learned potential, and not DFT (72 atoms): 39 s on one shared H100.", "rev-vdW-DF2 relaxation of a held top in our DFT code, with the learned potential PET-MAD choosing the steps (72 atoms): 193 s on 16 vCPUs (Intel Xeon).", "rev-vdW-DF2 force constants of an adsorbate by finite differences in our DFT code, 2 runs (72 atoms): 343 to 730 s each on 16 vCPUs (AMD EPYC, Intel Xeon)."]}